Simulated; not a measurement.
{"formula": "Ta2MoIr", "space_group": "P4/mmm", "property": "plasma frequency and Fermi velocity", "method": {"name": "r²SCAN", "program": "The DFT code and BoltzTraP2 26.3.1", "known_error": "In our tests on 28 metals, its plasma frequencies missed the measured ones by 13% in the median and were mostly too high, most of all in the magnets Fe and FeSn, at 1.7 and 2.6 times the measured."}, "notes": ["BoltzTraP2 interpolated the bands from 294 irreducible k-points. The sums over the Fermi surface are at 300 K, without spin–orbit coupling. The plasma frequency is Drude's, unscreened. All electrons are taken to have one mean free path λ, which isn't calculated. Correlations that make electrons heavier are left out."], "values": {"plasma_frequency_eV": 5.27, "rms_fermi_velocity_1e5_m_per_s": 5.79, "resistivity_times_mean_free_path_1e-16_ohm_m2": 10.7, "lowest_plasma_frequency_eV": 4.94, "highest_plasma_frequency_eV": 5.86, "resistivity_times_mean_free_path_along_best_axis_1e-16_ohm_m2": 8.47, "resistivity_times_mean_free_path_along_worst_axis_1e-16_ohm_m2": 12.4}, "structure": {"cell": {"a": 4.445, "c": 3.305}, "sites": [["Ta", "2e", 0, 0.5, 0.5], ["Mo", "1a", 0, 0, 0], ["Ir", "1c", 0.5, 0.5, 0]], "relaxed_in": "r²SCAN", "starting_structure": "a calculated one from the Alexandria database"}, "ground_state": {"method": "r²SCAN", "program": "dft", "energy_above_hull_meV_per_atom": 23, "magnetic_order": "none"}, "notes_on_the_results": {"notes": ["The plasma frequency is 4.94 eV in the ab plane and 5.86 along c, with a root mean square of 5.27. On their own k-mesh, these sums have 0.52 states per eV and atom at the Fermi level.", "The resistivity times λ is 12.4 × 10⁻¹⁶ Ω m² in the ab plane and 8.47 along c, with a harmonic mean of 10.7."]}, "run_times": {"this_property": ["r²SCAN single point with band energies, 3 runs (4 atoms, 686 k-points): from 13 s (bands at 294 k-points) to 17 s (bands at 320 k-points) on 4 vCPUs (Intel Xeon), summing to 44 s.", "BoltzTraP2, band interpolation and Boltzmann transport, 2 runs (4 atoms, 7 bands): 8 s (120 irreducible k-points) and 8 s (294 irreducible k-points) on 4 vCPUs (AMD EPYC).", "Together these used 4.0 vCPU-minutes."]}}